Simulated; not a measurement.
{"formula": "RbTlTe5", "space_group": "Cm", "property": "refractive index and optical absorption", "method": {"name": "r²SCAN+rVV10 by independent particles, moved to HSE06's gap, without excitons, local fields, phonons or spin–orbit coupling", "program": "dft", "known_error": "In our tests on 54 crystals with direct gaps over 1.2 eV, it missed the refractive index measured below the gap by 3% on average, while Abbe numbers were about a quarter too high, and absorption near the edge was often only half the measured."}, "notes": ["If p, d or f levels of Tl and Te form a band edge, spin–orbit coupling mixes them, which can brighten a weak or forbidden transition, though not one that parity forbids, and can shrink the spread between polarisations.", "The remaining notes are on the crystal's structure and ground state.", "The ground state's two gaps alone don't show whether spin–orbit coupling has inverted the bands."], "caution": "Some of these results are doubtful; see the notes after them.", "values": {"refractive_index_at_long_wavelengths": 4.17, "electronic_permittivity": 17.4, "refractive_index_at_589_nm": 4.57, "refractive_index_at_589_nm_by_polarisation": {"at 41° from a": 2.71, "along b": 5.0, "at 14° from c": 5.64}, "birefringence_at_long_wavelengths": 1.487, "birefringence_at_589_nm": 2.923, "abbe_number": null, "onset_of_direct_absorption_at_1_per_μm_eV": 0.9, "onset_above_band_gap_eV": 0.47, "onset_of_direct_absorption_at_10_per_μm_eV": 0.99, "direct_absorption_at_589_nm_per_μm": 38, "efficiency_of_an_ideal_solar_cell_0.5_μm_thick_by_direct_absorption_percent": 8.2}, "structure": {"cell": {"a": 11.394, "b": 8.945, "c": 5.651, "beta": 116.57}, "sites": [["Rb", "2a", 0, 0, 0], ["Tl", "2a", 0.3806, 0, 0.7112], ["Te", "2a", 0.6846, 0, 0.3397], ["Te", "4b", 0.0832, 0.2588, 0.5833], ["Te", "4b", 0.278, 0.249, 0.1097]], "relaxed_in": "r²SCAN+rVV10", "starting_structure": "a calculated one from the Open Quantum Materials Database"}, "ground_state": {"method": "r²SCAN+rVV10", "program": "dft", "energy_above_hull_meV_per_atom": 9, "magnetic_order": "none"}, "notes_on_the_results": {"notes": ["Every transition is moved up by 0.35 eV, which makes the least direct gap 0.83 eV, as in HSE06. The band gap in HSE06 is 0.42 eV, and without phonons nothing is absorbed between the two.", "The transition across r²SCAN+rVV10's least direct gap, at Γ, is weak: its Kane energy 2|p|²/m is 0.06 eV, as a mean over polarisations. The first transition at that point whose mean Kane energy is 1 eV or more lies 1.00 eV higher.", "Some polarisation reaches 1 per μm at 0.88 eV, and at 1.00 eV all of them do, a spread of 0.12 eV. The first polarisation lies at 46° from a and the last at 21° from c, 89° apart.", "Up to 8 eV, the mean ε₂, smoothed by 0.1 eV, has peaks of 16 at 1.3 eV and 21 at 2.3 eV.", "Light of 589 nm lies above the direct gap, so the index there is the real part of a complex one, which we haven't tested and which can change fast with the wavelength. The mean index doesn't rise from 656 nm to 486, where it is 4.21 and 3.53, so it has no Abbe number.", "Sunlight (AM1.5G) offers 66.8 mA/cm² above the band gap of 0.42 eV, of which a film 500 nm thick on a mirror, with no reflection at its front, absorbs 52.1 by direct transitions. With only the radiative loss of a perfect absorber with that gap, a film's efficiency would be 8.2%.", "Spin–orbit coupling, which is left out, narrows the least direct gap by 0.06 eV, and may move the onsets by as much.", "The onsets share the error of HSE06's gap. In our tests on 27 semiconductors to which it gave under 1 eV, HSE06 missed the measured gap by 0.2 eV on average.", "The remaining notes are on the crystal's structure and ground state.", "In r²SCAN+rVV10, a gap as narrow as this crystal's is often half the real one, or less."]}, "run_times": {"this_property": ["HSE06 single point with band energies, 2 runs (7 atoms, 75 k-points): 26 s (bands at 5 k-points) and 30 s (bands at 11 k-points) on 16 vCPUs (AMD EPYC).", "r²SCAN+rVV10 single point with independent-particle optics (7 atoms, 120 k-points, 60-point k-mesh for the optics, 95 bands, k·p interpolation between the k-points): 73 s on 4 vCPUs (Intel Xeon).", "r²SCAN+rVV10 single point with independent-particle optics (7 atoms, 120 k-points, 1 k-point for the optics, 11 empty bands): 54 s on 4 vCPUs (Intel Xeon).", "Together these used 23 vCPU-minutes."]}}